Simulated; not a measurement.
{"formula": "NiF3", "space_group": "R-3", "property": "magnetic ground state among collinear orders", "method": {"name": "r²SCAN+U (U = 2.4 eV on Ni)", "program": "dft", "known_error": "On oxides and halides with a U in our tests, it told rightly whether a magnet has a net moment or is an antiferromagnet in 158 of 184, missed measured ordered moments by 0.3 μB on average, and gave an order to 10 of 11 that really have none. Its competing phases and elements may have used one too. Put on one zero, their energies agreed within 0.13 meV per atom in nine of ten, but about one magnetic run in fifty ended in another state."}, "notes": ["The moments are spins alone, and a site's is that within a sphere whose radius is about 0.4 of its atom's shortest bond.", "A label such as Ni1 counts that element's sites, in the structure's order.", "In our tests on five chlorides and bromides, the gap in r²SCAN with a U was up to 1.5 eV too narrow. We have tested no fluoride, whose gap may be several eV too narrow."], "caution": "Some of these results are doubtful; see the notes after them.", "structure": {"cell": {"a": 4.781, "c": 12.999}, "sites": [["Ni", "3a", 0, 0, 0], ["Ni", "3b", 0, 0, 0.5], ["F", "18f", 0.0211, 0.3692, 0.2462]], "relaxed_in": "r²SCAN+U (U = 2.4 eV on Ni)", "starting_structure": "a calculated one from the Materials Project"}, "values": {"magnetic_order": "ferromagnetic", "kind_of_order_is_decided_in_this_method": true, "net_moment_μB_per_formula_unit": 1.0, "magnetisation_T": 0.27, "site_moments_μB": {"Ni1": 1.68, "Ni2": 0.19}, "list_of_orders": [{"order": "parallel spins", "energy_meV_per_magnetic_atom": 0}, {"order": "spins opposed in 1/3 of the Ni1–Ni1 pairs at 4.78 Å and 1/6 at 5.14 Å", "energy_meV_per_magnetic_atom": 8.5}, {"order": "spins opposed in 2/3 of the Ni1–Ni1 pairs at 4.78 Å and 2/3 at 5.14 Å", "energy_meV_per_magnetic_atom": 10.8}, {"order": "spins opposed in 2/3 of the Ni1–Ni1 pairs at 4.78 Å and 1/3 at 5.14 Å", "energy_meV_per_magnetic_atom": 17.0}]}, "ground_state": {"method": "r²SCAN+U", "program": "dft", "energy_above_hull_meV_per_atom": 0}, "notes_on_the_results": {"notes": ["By their coarse meshes of k-points, the list's energies can be several meV off.", "This is the lowest state found from six collinear starts. The list's distances and energies, per magnetic atom, are from rougher runs with fewer k-points, on the structure relaxed from parallel spins. With the two compared states relaxed and with the full k-points, the best other state of short period lies 10.3 meV per magnetic atom higher. An order that turns over less often, as with two layers up and two down, lies closer to parallel spins, at +8.1 meV per magnetic atom with the full k-points, but isn't counted as the best other state. The list leaves out further states, from +19.1 up. The atoms that count as magnetic here are half of the Ni.", "A run that starts from free atoms' orbitals, with high parallel spins, ends instead in a metal. That lies 131 meV per atom above the lowest state that a search of the orbitals finds, with both on a starting guess that a learned potential had relaxed and DFT hadn't."]}}